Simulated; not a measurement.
{"formula": "Cu2TiAl", "space_group": "Fm-3m", "property": "electron–phonon coupling and superconductivity", "method": {"name": "Harmonic phonons and their coupling to the electrons by linear response in r²SCAN, without spin–orbit coupling, and then the isotropic Eliashberg equations, with an assumed μ* of 0.13, the conventional value (arXiv:cond-mat/9604124), which we take at the phonons' root mean square energy", "program": "dft", "known_error": "In our tests on 39 superconductors it gave 0.3 to 5.5 times the measured transition temperature, and typically 1.3 times, on 20 its λ was typically 1.5 times the value inferred from experiment, and a few metals that hardly superconduct, or don't, got transitions of up to 12 K."}, "notes": ["The mesh of phonons stands for a supercell 13 Å wide. The electrons' smearing of 0.4 eV, with which the phonons were calculated, can hide a weak charge-density wave. For the sums over the Fermi surface, the phonons and their coupling were interpolated onto a much denser mesh.", "A transition temperature of zero means that none was found down to 0.1 K."], "caution": "Some of these results are doubtful; see the notes after them.", "values": {"electron_phonon_coupling_lambda": 0.28, "lambda_by_the_element_that_moves": {"Cu": 0.17, "Ti": 0.07, "Al": 0.04}, "three_lowest_branches_share_of_lambda_percent": 52, "most_strongly_coupled_share_of_the_zone_that_gives_half_of_lambda_percent": 40, "superconducting_temperature_K": 0.0, "superconducting_temperature_at_other_mu_star_K": {"0.10": 0, "0.16": 0}, "superconducting_temperature_anisotropic_K": 0.0, "sommerfeld_coefficient_with_phonon_enhancement_mJ_per_K2_per_mol_of_formula_units": 4.9, "states_of_both_spins_at_fermi_level_per_eV_per_atom": 0.4, "plasma_energy_eV": 4.9, "root_mean_square_fermi_speed_1e6_m_per_s": 0.55, "coupling_weighted_logarithmic_mean_phonon_energy_meV": 17, "coupling_weighted_root_mean_square_phonon_energy_meV": 21, "lambda_times_mean_square_phonon_energy_meV2": 130, "phonon_energy_below_which_half_of_lambda_lies_meV": 14, "highest_phonon_energy_meV": 41}, "structure": {"cell": {"a": 5.98}, "sites": [["Cu", "8c", 0.25, 0.25, 0.25], ["Ti", "4a", 0, 0, 0], ["Al", "4b", 0.5, 0.5, 0.5]], "relaxed_in": "r²SCAN", "starting_structure": "a measured one from the Crystallography Open Database"}, "ground_state": {"method": "r²SCAN", "program": "dft", "energy_above_hull_meV_per_atom": 0, "magnetic_order": "none"}, "notes_on_the_results": {"notes": ["With an eighth of the points on the mesh for the Fermi surface, λ comes out 4% higher. The full mesh's density of states is within 3% of the converged one. The phonons' own mesh wasn't refined. The phonons were calculated directly at none of the wavevectors that would double the primitive cell, so an instability there could be missed."]}, "run_times": {"this_property": ["r²SCAN single point (4 atoms, 6×6×6 k-mesh): 4 s on 4 vCPUs (Intel Xeon 6975P-C).", "r²SCAN relaxation (4 atoms, 9×9×9 k-mesh, 2 steps): 5 s on 4 vCPUs (Intel Xeon Platinum 8488C).", "r²SCAN relaxation (4 atoms, 16×16×16 k-mesh, 3 steps): 3 s on one H100 GPU.", "r²SCAN DFPT electron–phonon coupling with its ground state, Boltzmann resistivity and Eliashberg equations (4 atoms, 9×9×9 k-mesh, 3×3×3 q-mesh, 24×24×24 fine k- and q-mesh): 10 min on 16 vCPUs (AMD EPYC).", "Together these used 2.8 vCPU-hours and 3 s of an H100."]}}